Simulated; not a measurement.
{"formula": "Cs2MoI5Br", "space_group": "I4mm", "property": "Bader charges", "method": {"name": "r²SCAN+U+rVV10 (U = 2.7 eV on Mo), with Bader's analysis of the density", "program": "our DFT code", "known_error": "In our tests on over 100 crystals, our DFT code's and VASP's mean charges of an element differed by 0.01 e in the median, and by about 0.3 e at most, in perchlorates, where our DFT code's match a calculation with all the electrons."}, "notes": ["Sites are numbered by element in the order of the structure's list, and are given only where an element's atoms differ by 0.05 e or more.", "A Bader charge is not an oxidation state: in a salt it's usually smaller, and in an alloy it also counts how the atoms share the space.", "Our own script averages the atoms' charges, and gives any maximum of the density on a bond between two like atoms of a non-metal or metalloid to those atoms.", "Electrons between the atoms, as in an electride, count as an atom's unless the density has a maximum there.", "The values leave out spin–orbit coupling.", "The remaining notes are on the crystal's structure and ground state.", "r²SCAN+U+rVV10 can choose the wrong magnetic order, or give one to a crystal that really has none."], "caution": "The crystal's structure or ground state is in some doubt; see the notes after the results.", "values": {"mean_charges_e": {"Cs": 0.83, "Mo": 1.3, "I": -0.46, "Br": -0.67}, "charges_of_unlike_sites_e": {"I1": -0.59, "I2": -0.43}, "mean_basin_volumes_Å3": {"Cs": 38.6, "Mo": 16.3, "I": 45.5, "Br": 40.0}}, "structure": {"cell": {"a": 7.721, "c": 12.119}, "sites": [["Cs", "4b", 0, 0.5, 0], ["Mo", "2a", 0, 0, 0.2467], ["I", "2a", 0, 0, 0.48], ["I", "8c", 0.2572, 0.2572, 0.249], ["Br", "2a", 0, 0, 0.0296]], "relaxed_in": "r²SCAN+U+rVV10 (U = 2.7 eV on Mo)", "starting_structure": "a calculated one from the Alexandria database"}, "ground_state": {"method": "r²SCAN+U+rVV10", "program": "our DFT code", "energy_above_hull_meV_per_atom": 51, "magnetic_order": "antiferromagnetic", "kind_of_order_is_decided_in_this_method": false}, "notes_on_the_results": {"notes": ["The remaining notes are on the crystal's structure and ground state.", "The magnetic order is undecided, since the lowest states are too close to rank with confidence.", "The crystal comes out as a metal with its U, which suits insulators: a U favours moments, and an order of charges or orbitals that would open a gap can be missed.", "Spin–orbit coupling takes the ground state's density of states at the Fermi level from 0.37 to 0.60 per eV per atom. So large a change may come from a sharp peak, and is then unreliable."]}, "run_times": {"this_property": ["Our DFT code, r²SCAN+U+rVV10 single point with Bader charges (18 atoms, 128 k-points, spin-polarised): 2.7 min on 16 vCPUs (Intel Xeon)."]}}